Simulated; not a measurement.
{"formula": "Mg5AuZn2", "space_group": "I4/mcm", "property": "plasma frequency and Fermi velocity", "method": {"name": "r²SCAN", "program": "The DFT code and BoltzTraP2 26.3.1", "known_error": "In our tests on 28 metals, its plasma frequencies missed the measured ones by 13% in the median and were mostly too high, most of all in the magnets Fe and FeSn, at 1.7 and 2.6 times the measured."}, "notes": ["BoltzTraP2 interpolated the bands from 3434 irreducible k-points. The sums over the Fermi surface are at 300 K, without spin–orbit coupling. The plasma frequency is Drude's, unscreened. All electrons are taken to have one mean free path λ, which isn't calculated. Correlations that make electrons heavier are left out."], "structure": {"cell": {"a": 6.953, "c": 12.6}, "sites": [["Mg", "4c", 0, 0, 0], ["Mg", "16l", 0.1701, 0.6701, 0.1509], ["Au", "4a", 0, 0, 0.25], ["Zn", "8h", 0.3751, 0.8751, 0]], "relaxed_in": "r²SCAN", "starting_structure": "a calculated one from the Alexandria database"}, "values": {"plasma_frequency_eV": 5.2, "rms_fermi_velocity_1e5_m_per_s": 8.8, "resistivity_times_mean_free_path_1e-16_ohm_m2": 16.8, "lowest_plasma_frequency_eV": 5.15, "highest_plasma_frequency_eV": 5.29, "resistivity_times_mean_free_path_along_best_axis_1e-16_ohm_m2": 16.1, "resistivity_times_mean_free_path_along_worst_axis_1e-16_ohm_m2": 17.2}, "ground_state": {"method": "r²SCAN", "program": "dft", "energy_above_hull_meV_per_atom": 56, "magnetic_order": "none"}, "notes_on_the_results": {"notes": ["The plasma frequency is 5.15 eV in the ab plane and 5.29 along c, with a root mean square of 5.20. On their own k-mesh, these sums have 0.25 states per eV and atom at the Fermi level.", "The resistivity times λ is 17.2 × 10⁻¹⁶ Ω m² in the ab plane and 16.1 along c, with a harmonic mean of 16.8."]}, "run_times": {"this_property": ["r²SCAN single point with band energies, 13 runs (16 atoms, 144 k-points): from 8 s (bands at 30 k-points) to 61 s (bands at 1,145 k-points) on 16 vCPUs (AMD EPYC), summing to 6.8 min.", "BoltzTraP2, band interpolation and Boltzmann transport, 5 runs (16 atoms): from 5 s (6 bands, 30 irreducible k-points) to 19 s (9 bands, 1,221 irreducible k-points) on 4 vCPUs (AMD EPYC), summing to 55 s.", "BoltzTraP2, band interpolation and Boltzmann transport (16 atoms, 9 bands, 3,434 irreducible k-points): 95 s on 32 vCPUs (AMD EPYC).", "Together these used 2.7 vCPU-hours."]}}